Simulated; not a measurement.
{"formula": "ScCu4P2", "space_group": "R-3m", "property": "electric field gradients and quadrupole couplings", "method": {"name": "r²SCAN", "program": "dft", "known_error": "In our tests on 74 crystals, 83 quadrupole couplings of various elements lay typically 10% from the measured ones, and within 25% four times in five, though small ones can be far off."}, "notes": ["The gradients are for atoms at rest. Vzz is the tensor's principal value of largest size. A coupling is the size of eQVzz/h, for the isotope's tabulated quadrupole moment Q (Stone, IAEA, INDC(NDS)-0833, 2021). A site's number counts its element's sites in the structure's order."], "caution": "Some of these results are doubtful; see the notes after them.", "structure": {"cell": {"a": 3.923, "c": 21.097}, "sites": [["Sc", "3a", 0, 0, 0], ["Cu", "6c", 0, 0, 0.1474], ["Cu", "6c", 0, 0, 0.4288], ["P", "6c", 0, 0, 0.2586]], "relaxed_in": "r²SCAN", "starting_structure": "a calculated one from the Alexandria database"}, "values": {"sites": {"Sc": {"Vzz_1e21_V_per_m2": 0.02}, "Cu1": {"Vzz_1e21_V_per_m2": 2.05, "asymmetry": 0.0, "Vzz_axis": "along c (towards a neighbouring P)", "isotope": "63Cu", "quadrupole_coupling_size_MHz": 10.9, "highest_NQR_line_MHz": 5.46}, "Cu2": {"Vzz_1e21_V_per_m2": 1.12, "asymmetry": 0.0, "Vzz_axis": "along c", "isotope": "63Cu", "quadrupole_coupling_size_MHz": 5.96, "highest_NQR_line_MHz": 2.98}, "P": {"Vzz_1e21_V_per_m2": 1.03, "asymmetry": 0.0}}}, "ground_state": {"method": "r²SCAN", "program": "dft", "energy_above_hull_meV_per_atom": 62, "magnetic_order": "none"}, "notes_on_the_results": {"notes": ["By Löwdin's projections, Cu1's d orbitals hold 9.79 electrons, and dxy + dx²−y² − (dxz + dyz)/2 − dz² is +0.06, with z along the axis of Vzz; Cu2's d orbitals hold 9.73 electrons, and dxy + dx²−y² − (dxz + dyz)/2 − dz² is −0.06, with z along the axis of Vzz. These counts move charge from anions to cations, so they compare only between sites with like neighbours, and to about 0.03 electron. A positive imbalance makes Vzz more positive, but uneven p orbitals, which aren't counted, often outweigh it.", "At Sc and P, a coarser mesh of k-points may change the gradient by up to a quarter, or by 0.04 × 10²¹ V/m² where it is small.", "At Sc the asymmetry comes out as 0.00, and 45Sc's coupling and highest NQR line as 0.111 and 0.024 MHz. Only Vzz is given as a value, and it shows only that the gradient is near zero, since in a metal so small a one may be mostly the k-mesh's noise.", "The remaining notes are on the crystal's structure and ground state.", "Another structure of this formula, one from Alexandria in space group P4_2/mnm, lies 54 meV per atom below the crystal."]}, "run_times": {"this_property": ["r²SCAN single point with electric field gradients (7 atoms, 4,624 k-points): 13 s on 16 vCPUs (AMD EPYC).", "r²SCAN single point with electric field gradients (7 atoms, 2,048 k-points): 41 s on 4 vCPUs (Intel Xeon).", "r²SCAN single point (7 atoms, 1,323 k-points): 50 s on 4 vCPUs (Intel Xeon).", "Together these used 9.5 vCPU-minutes."]}}